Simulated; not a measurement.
{"material": "amorphous Ge₆₁Ti₃₉ oxide", "family": "optical oxide films and glasses", "design": {"base": "Ti", "second": "Ge", "second_percent": 61, "third": null, "third_percent": 0, "fourth": null, "fourth_percent": 0}, "nominal_atomic_percent": {"Ge": 20.33, "O": 66.67, "Ti": 13.0}, "method": "One cell of this glass, which learned potentials quenched from the melt and DFT then relaxed. One cell's values scatter about the glass's. Springs kept the hot anions from pairing. So fast a quench leaves more disorder than a real glass has, and the composition may really crystallise or unmix. VASP then calculated the cells in r²SCAN+rVV10 at one k-point, without spin. A cell counts as relaxed if no force is over 0.15 eV/Å. A learned potential proposes how the ions follow a strain or a field, and directions in which it slides are pinned. That can leave one cell's modulus a fifth too high. The moduli are Voigt's averages, an upper bound. Neighbours are counted within 1.32 times the cation's usual distance to its three nearest anions, and their means are over the cations. The mean bond length averages each kind of bond's median. The formation energy is from the elements' crystals and molecules, whose runs had their own cutoff and k-meshes, with no correction. The electrons' responses are plain r²SCAN's. The spectrum is of independent electrons on a finer mesh, with the empty bands raised by HSE06's shift. Tauc's line is fitted where α is 30,000 to 200,000 per cm, and no gap is given where it ends well below the cells' lowest transitions. The index is at 633 nm, from ε∞ in a finite field, with that spectrum's dispersion.", "check_against_measurements": {"summary": "Against measurements on dense films and bulk glasses of oxides and oxynitrides, this method's mean error, and its root-mean-square error in a change, were: density 1% low and 5% (45 cases); Young's modulus 18% low and 21% (29 cases); index 1% high and 3% (34 cases); dielectric constant κ 3% low and 37% (76 cases); Tauc gap 13% low and 23% (31 cases, and 1 with no value). Over amorphous materials of all sorts, they were 1% high and 2% for 50 bond lengths, and 1% high and 13% for 53 coordination numbers. No formation energy or thermal conductivity was compared.", "properties": {"density": {"bar": "met", "least_change_taken_as_resolved": "12%"}, "Young's modulus": {"bar": "missed, with an error in a change of 21% (23% among films), against a bar of 11% and 64% for predicting no change", "least_change_taken_as_resolved": "26%"}, "refractive index": {"bar": "missed, with an error in a change of 4.1% among films, against a bar of 3.5% and 19% for predicting no change", "least_change_taken_as_resolved": "7%"}, "dielectric constant κ": {"bar": "missed, with an error in a change of 37% (45% among films), against a bar of 15% and 90% for predicting no change", "least_change_taken_as_resolved": "57%"}, "Tauc gap": {"bar": "missed, with an error in a change of 23%, against a bar of 9% and 39% for predicting no change", "least_change_taken_as_resolved": "26%"}, "mean bond length": {"bar": "missed, with an error in a change of 2.7% among films, against a bar of 2% and 22% for predicting no change", "least_change_taken_as_resolved": "4%"}, "mean coordination number": {"bar": "missed, with an error in a change of 13% (15% among films), against a bar of 10% and 69% for predicting no change", "least_change_taken_as_resolved": "17%"}}}, "atoms_in_the_cell": {"Ge": 20, "O": 66, "Ti": 13}, "density_g_per_cm3": 3.785, "youngs_modulus_gpa": 61.551, "mean_coordination": 4.636, "mean_bond_length_angstrom": 1.81, "formation_energy_ev_per_atom": -2.31, "static_dielectric_constant": 9.869, "refractive_index": 1.883, "tauc_gap_ev": 4.614, "bulk_modulus_gpa": 38.286, "shear_modulus_gpa": 24.979, "electronic_dielectric_constant": 3.416, "hse06_gap_between_levels_at_gamma_ev": 4.456, "failures": [], "structure_from_the_learned_potential": {"cubic_cell_side_angstrom": 11.198, "positions_angstrom": {"Ge": [[3.136, 3.377, 10.914], [3.713, 7.833, 1.214], [10.876, 7.115, 2.952], [11.102, 1.895, 0.515], [9.256, 5.321, 4.709], [8.449, 0.901, 10.308], [2.654, 6.934, 4.006], [9.022, 1.91, 6.119], [2.974, 1.97, 8.341], [7.976, 10.314, 7.425], [3.261, 6.618, 9.672], [7.779, 5.741, 0.055], [3.282, 8.015, 6.82], [11.142, 4.213, 7.256], [6.354, 3.159, 11.022], [6.139, 8.97, 5.464], [10.397, 4.651, 10.427], [10.354, 2.572, 3.393], [5.706, 2.173, 2.762], [6.638, 3.773, 5.457]], "O": [[6.339, 10.932, 7.651], [3.922, 3.363, 7.941], [4.087, 2.661, 3.148], [9.991, 1.864, 1.852], [1.253, 9.597, 0.018], [9.496, 6.897, 3.989], [10.65, 8.478, 9.682], [7.68, 6.477, 1.627], [6.594, 2.498, 4.238], [0.478, 10.558, 8.173], [2.162, 2.392, 9.854], [6.349, 4.883, 10.68], [2.741, 3.839, 5.26], [1.738, 7.466, 9.73], [10.546, 7.973, 1.489], [5.097, 8.622, 6.875], [1.003, 7.686, 4.035], [4.924, 6.642, 1.845], [2.617, 5.424, 3.096], [3.623, 9.654, 1.183], [1.343, 1.028, 0.901], [1.346, 7.903, 7.129], [8.502, 6.692, 9.989], [3.46, 8.214, 3.112], [5.488, 0.514, 2.199], [9.465, 4.056, 3.539], [10.134, 1.421, 10.34], [7.398, 2.276, 9.92], [0.178, 5.507, 2.401], [9.494, 1.511, 4.498], [0.705, 9.926, 2.662], [2.801, 9.164, 5.482], [3.952, 0.571, 8.579], [10.208, 4.399, 8.74], [10.378, 5.203, 6.039], [5.536, 10.145, 10.182], [2.044, 7.105, 1.107], [4.297, 7.552, 10.706], [7.688, 2.882, 6.613], [7.724, 0.321, 0.586], [7.572, 5.216, 5.089], [5.19, 4.482, 6.015], [6.294, 7.6, 4.369], [8.503, 10.698, 9.249], [3.164, 9.186, 8.284], [1.59, 4.571, 7.482], [2.503, 3.68, 1.338], [0.607, 10.927, 5.366], [6.048, 9.117, 2.034], [8.24, 8.634, 7.986], [5.246, 10.175, 4.537], [0.313, 3.589, 0.148], [10.593, 2.518, 6.802], [7.798, 8.912, 11.173], [9.26, 0.366, 6.939], [6.63, 3.033, 1.552], [2.852, 10.975, 3.276], [4.692, 2.625, 10.817], [2.89, 5.098, 10.523], [0.182, 5.98, 10.993], [3.276, 6.575, 5.606], [8.944, 4.41, 0.145], [0.882, 2.735, 3.554], [1.791, 1.542, 7.155], [7.685, 9.711, 5.738], [3.688, 6.437, 7.98]], "Ti": [[0.293, 0.568, 6.925], [4.558, 10.288, 2.925], [4.872, 10.264, 8.493], [1.446, 5.28, 1.155], [2.561, 3.532, 3.529], [6.592, 10.098, 0.456], [0.458, 7.982, 0.004], [8.787, 8.49, 9.673], [1.23, 8.88, 8.537], [1.842, 10.566, 1.477], [6.381, 7.367, 2.567], [1.644, 9.89, 4.32], [3.454, 4.669, 6.725]]}}, "structure_relaxed_by_dft": {"cubic_cell_side_angstrom": 11.116, "positions_angstrom": {"Ge": [[3.043, 3.323, 10.84], [3.674, 7.792, 1.221], [10.728, 7.124, 2.932], [10.996, 1.973, 0.455], [9.216, 5.327, 4.724], [8.4, 0.804, 10.221], [2.592, 6.899, 3.979], [8.935, 1.861, 6.091], [2.978, 1.992, 8.227], [7.982, 10.146, 7.366], [3.238, 6.561, 9.618], [7.702, 5.572, 0.126], [3.248, 7.976, 6.781], [11.097, 4.189, 7.19], [6.269, 3.068, 10.911], [6.128, 8.857, 5.432], [10.182, 4.78, 10.286], [10.203, 2.591, 3.351], [5.695, 2.232, 2.775], [6.618, 3.785, 5.523]], "O": [[6.357, 10.805, 7.551], [3.961, 3.387, 7.922], [4.076, 2.735, 3.131], [9.879, 1.892, 1.793], [1.305, 9.597, 11.067], [9.358, 6.92, 3.989], [10.577, 8.452, 9.615], [7.634, 6.328, 1.684], [6.601, 2.58, 4.23], [0.511, 10.551, 8.13], [2.106, 2.351, 9.726], [6.269, 4.806, 10.548], [2.683, 3.845, 5.25], [1.721, 7.426, 9.657], [10.428, 8.015, 1.477], [5.075, 8.544, 6.845], [0.959, 7.691, 4.001], [4.868, 6.567, 1.845], [2.547, 5.396, 3.066], [3.666, 9.625, 1.169], [1.333, 1.112, 0.873], [1.315, 7.873, 7.077], [8.686, 6.415, 10.017], [3.413, 8.185, 3.093], [5.473, 0.567, 2.236], [9.269, 4.052, 3.535], [10.06, 1.384, 10.211], [7.261, 2.106, 9.826], [0.099, 5.503, 2.4], [9.386, 1.487, 4.456], [0.738, 9.901, 2.573], [2.789, 9.13, 5.447], [3.977, 0.601, 8.432], [10.077, 4.433, 8.597], [10.531, 5.186, 5.867], [5.488, 10.098, 10.078], [1.992, 7.091, 1.109], [4.277, 7.51, 10.64], [7.589, 2.783, 6.658], [7.739, 0.134, 0.583], [7.609, 5.227, 5.352], [5.144, 4.515, 5.972], [6.218, 7.459, 4.364], [8.471, 10.489, 9.184], [3.148, 9.145, 8.24], [1.618, 4.521, 7.528], [2.39, 3.637, 1.339], [0.582, 10.853, 5.273], [6.041, 9.039, 2.054], [8.2, 8.419, 7.912], [5.254, 10.086, 4.522], [0.269, 3.663, 0.044], [10.518, 2.498, 6.748], [7.587, 8.574, 10.987], [9.231, 0.316, 6.896], [6.621, 3.025, 1.519], [2.861, 10.958, 3.252], [4.594, 2.543, 10.803], [2.847, 5.062, 10.486], [0.136, 6.017, 10.928], [3.22, 6.539, 5.573], [8.845, 4.219, 0.17], [0.812, 2.758, 3.543], [1.84, 1.568, 6.989], [7.714, 9.534, 5.676], [3.679, 6.406, 7.929]], "Ti": [[0.332, 0.595, 6.836], [4.562, 10.255, 2.91], [4.855, 10.192, 8.38], [1.353, 5.234, 1.135], [2.505, 3.528, 3.524], [6.544, 9.899, 0.405], [0.481, 7.992, 0.038], [8.743, 8.278, 9.585], [1.215, 8.857, 8.486], [1.874, 10.577, 1.419], [6.327, 7.278, 2.565], [1.655, 9.844, 4.25], [3.427, 4.676, 6.699]]}}, "run_times": ["melt and quench on the learned potential PET-MAD-S 1.6 (with VASP's single points, to correct its pressure), 6 runs (99 to 102 atoms): 5,561 to 8,067 s each on 4 vCPUs (Intel Xeon).", "r²SCAN+rVV10 relaxation in VASP, 6 runs (99 to 102 atoms): 978 to 2,380 s each on 16 vCPUs (AMD EPYC).", "r²SCAN response to a field in VASP, 4 runs (99 to 102 atoms): 3,128 to 4,777 s each on 16 vCPUs (AMD EPYC, Intel Xeon).", "r²SCAN+rVV10 force constants in VASP, 4 runs (99 to 102 atoms): 1,084 to 1,682 s each on 16 vCPUs (AMD EPYC, Intel Xeon).", "r²SCAN+rVV10 elastic constants in VASP, 6 runs (99 to 102 atoms): 1,859 to 3,529 s each on 16 vCPUs (AMD EPYC, Intel Xeon).", "HSE06 levels in VASP, 4 runs (99 to 102 atoms): 279 to 419 s each on 16 vCPUs (AMD EPYC).", "r²SCAN optical spectrum in VASP, 4 runs (99 to 102 atoms): 556 to 1,495 s each on 16 vCPUs (AMD EPYC, Intel Xeon).", "r²SCAN response to a field in VASP (again, by damped steps, as the Born charges had missed their sum rule) (102 atoms): 4,621 s on 16 vCPUs (AMD EPYC)."]}